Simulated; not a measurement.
{"formula": "Ag5(SeO4)F2", "space_group": "Amm2", "property": "Bader charges", "method": {"name": "r²SCAN, with Bader's analysis of the density", "program": "our DFT code", "known_error": "In our tests on over 100 crystals, our DFT code's and VASP's mean charges of an element differed by 0.01 e in the median, and by about 0.3 e at most, in perchlorates, where our DFT code's match a calculation with all the electrons."}, "notes": ["A Bader charge is not an oxidation state: in a salt it's usually smaller, and in an alloy it also counts how the atoms share the space.", "Our own script averages the atoms' charges, and gives any maximum of the density on a bond between two like atoms of a non-metal or metalloid to those atoms.", "Electrons between the atoms, as in an electride, count as an atom's unless the density has a maximum there."], "caution": "The crystal's structure or ground state is in some doubt; see the notes after the results.", "structure": {"cell": {"a": 6.571, "b": 10.768, "c": 5.31}, "sites": [["Ag", "2a", 0, 0, 0], ["Ag", "8f", 0.2769, 0.1901, 0.5032], ["Se", "2b", 0.5, 0, 0.0725], ["O", "4c", 0.2942, 0, 0.2637], ["O", "4e", 0.5, 0.1293, 0.8942], ["F", "4d", 0, 0.1874, 0.786]], "relaxed_in": "r²SCAN", "starting_structure": "a calculated one from the Alexandria database"}, "values": {"mean_charges_e": {"Ag": 0.62, "Se": 2.69, "O": -1.07, "F": -0.75}, "mean_basin_volumes_Å3": {"Ag": 19.9, "Se": 9.0, "O": 13.4, "F": 12.9}}, "ground_state": {"method": "r²SCAN", "program": "our DFT code", "energy_above_hull_meV_per_atom": 125, "magnetic_order": "none"}, "notes_on_the_results": {"notes": ["The remaining notes are on the crystal's structure and ground state.", "Started from a learned potential's guess instead, DFT relaxes the crystal into another form, with space group Amm2 and 14.63 Å³ per atom, which is 20 meV per atom lower, and which the energy above the hull doesn't count."]}, "run_times": {"this_property": ["Our DFT code, r²SCAN single point with Bader charges (12 atoms, 480 k-points): 10 s on 16 vCPUs (AMD EPYC)."]}}